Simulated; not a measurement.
{"formula": "CaZnSiO4·H2O", "space_group": "Cc", "property": "band gap", "method": {"name": "HSE06, without phonons or spin–orbit coupling, but for the values that name the coupling", "program": "dft"}, "values": {"band_gap_eV": 5.61, "gap_type": "direct", "valence_top_at": "Γ", "conduction_bottom_at": "Γ", "least_direct_gap_eV": 5.61, "band_gap_with_spin_orbit_eV": 5.61}, "structure": {"cell": {"a": 5.111, "b": 15.859, "c": 5.413, "beta": 103.27}, "sites": [["Ca", "4a", 0, 0.0726, 0], ["Zn", "4a", 0.1545, 0.2495, 0.3603], ["H", "4a", 0.2994, 0.0826, 0.5793], ["H", "4a", 0.4717, 0.0125, 0.7533], ["Si", "4a", 0.1647, 0.3619, 0.8788], ["O", "4a", 0.2563, 0.4547, 0.8063], ["O", "4a", 0.2809, 0.3405, 0.1774], ["O", "4a", 0.293, 0.0418, 0.7153], ["O", "4a", 0.2911, 0.2927, 0.7068], ["O", "4a", 0.3365, 0.1438, 0.3112]], "relaxed_in": "r²SCAN", "starting_structure": "a measured one from the Crystallography Open Database"}, "ground_state": {"method": "r²SCAN", "program": "dft", "energy_above_hull_meV_per_atom": 0, "band_gap_eV": 4.34, "magnetic_order": "none"}, "notes_on_the_results": {"notes": ["Spin–orbit coupling doesn't change the gap in r²SCAN on this structure, and so is taken not to change HSE06's."], "on_the_method": {"known_error": "In our tests on crystals other than halides to which it gave 4 to 6 eV, HSE06 missed 14 measured band gaps by 0.4 eV on average, nearly always too narrow, and 28 edges of absorption by as much, either way."}}, "run_times": {"this_property": ["HSE06 single point with band energies (20 atoms, 36 k-points, bands at 4 k-points): 32 s on 16 vCPUs (AMD EPYC).", "r²SCAN+SOC single point with band energies (20 atoms, 48 k-points, with a search for the band edges over many further k-points): 48 s on 16 vCPUs (AMD EPYC).", "Together these used 21 vCPU-minutes.", "Of these, the runs added for a study of the band edges with spin–orbit coupling (methods run: r²SCAN+SOC) used 13 vCPU-minutes.", "A calculation may also rest on runs that weren't added for it."]}}